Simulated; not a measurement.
{"formula": "La2Pd3Al9", "space_group": "Cmcm", "property": "electric field gradients and quadrupole couplings", "method": {"name": "r²SCAN", "program": "our DFT code", "known_error": "In our tests on 74 crystals, 83 quadrupole couplings of various elements lay typically 10% from the measured ones, and within 25% four times in five, though small ones can be far off."}, "notes": ["The gradients are for atoms at rest. Vzz is the tensor's principal value of largest size. A coupling is the size of eQVzz/h, for the isotope's tabulated quadrupole moment Q (Stone, IAEA, INDC(NDS)-0833, 2021). A site's number counts its element's sites in the structure's order."], "caution": "Some of these results are doubtful; see the notes after them.", "structure": {"cell": {"a": 13.338, "b": 7.798, "c": 9.67}, "sites": [["La", "8g", 0.1622, 0.1685, 0.25], ["Pd", "4a", 0, 0, 0], ["Pd", "8e", 0.3288, 0, 0], ["Al", "4c", 0, 0.8632, 0.25], ["Al", "8f", 0, 0.3354, 0.0455], ["Al", "8g", 0.1007, 0.5582, 0.25], ["Al", "16h", 0.1644, 0.1705, 0.5713]], "relaxed_in": "r²SCAN", "starting_structure": "a guess, made by putting other elements into another crystal's structure, and relaxing or resizing it with learned potentials"}, "values": {"sites": {"La": {"Vzz_1e21_V_per_m2": 0.67, "asymmetry": 0.36, "isotope": "139La", "quadrupole_coupling_size_MHz": 3.35, "highest_NQR_line_MHz": 0.708}, "Pd1": {"Vzz_1e21_V_per_m2": 2.46, "asymmetry": 0.88, "isotope": "105Pd", "quadrupole_coupling_size_MHz": 39.2, "highest_NQR_line_MHz": 10.6}, "Pd2": {"Vzz_1e21_V_per_m2": -1.7, "asymmetry": 0.33, "isotope": "105Pd", "quadrupole_coupling_size_MHz": 27.1, "highest_NQR_line_MHz": 7.97}, "Al1": {"Vzz_1e21_V_per_m2": 1.23, "asymmetry": 0.1, "Vzz_axis": "along a", "isotope": "27Al", "quadrupole_coupling_size_MHz": 4.37, "highest_NQR_line_MHz": 1.31}, "Al2": {"Vzz_1e21_V_per_m2": 3.06, "asymmetry": 0.04, "Vzz_axis": "at 71° to its shortest bond (to Pd)", "isotope": "27Al", "quadrupole_coupling_size_MHz": 10.9, "highest_NQR_line_MHz": 3.26}, "Al3": {"Vzz_1e21_V_per_m2": 1.25, "asymmetry": 0.16, "Vzz_axis": "at 90° to its shortest bond (to Pd)", "isotope": "27Al", "quadrupole_coupling_size_MHz": 4.42, "highest_NQR_line_MHz": 1.32}, "Al4": {"Vzz_1e21_V_per_m2": 1.39, "asymmetry": 0.07, "Vzz_axis": "at 65° to its shortest bond (to Pd)", "isotope": "27Al", "quadrupole_coupling_size_MHz": 4.93, "highest_NQR_line_MHz": 1.48}}}, "ground_state": {"method": "r²SCAN", "program": "our DFT code", "energy_above_hull_meV_per_atom": 21, "magnetic_order": "none"}, "notes_on_the_results": {"notes": ["By Löwdin's projections, Al2's p orbital along the axis of Vzz holds 0.59 electrons, and the two across it 0.78 each on average; Al3's p orbital along the axis of Vzz holds 0.64 electrons, and the two across it 0.74 each on average; Al4's p orbital along the axis of Vzz holds 0.66 electrons, and the two across it 0.76 each on average. These counts move charge from anions to cations, so they compare only between sites with like neighbours, and to about 0.03 electron. In our tests an imbalance of under 0.2 electron followed the gradient poorly.", "The gradient at Pd1 and Pd2 is what is left of large parts that cancel. In our repeats of gradients over 0.3 × 10²¹ V/m² that passed our other checks, our DFT code's and VASP's sizes differed by over a quarter at 3 of 36 sites of Pd and 12 of 55 of Pt.", "At La, Pd1 and Pd2, a coarser mesh of k-points may change the gradient by up to a quarter, or by 0.04 × 10²¹ V/m² where it is small.", "Where the asymmetry is near 1, Vzz's sign and axis say little."]}, "run_times": {"this_property": ["Our DFT code, r²SCAN single point with electric field gradients, 2 runs (28 atoms): 22 s (135 k-points) and 40 s (192 k-points) on 16 vCPUs (Intel Xeon).", "Our DFT code, r²SCAN single point (28 atoms, 180 k-points): 13 s on 16 vCPUs (AMD EPYC).", "Together these used 20 vCPU-minutes."]}}